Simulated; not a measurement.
{"formula": "LaV2Al20", "space_group": "Fd-3m", "property": "sound speeds, the Debye temperature, and rough estimates of the thermal conductivity", "method": {"name": "Christoffel's equation for sound, starting from the crystal as relaxed in LAK", "program": "VASP 6.6.1", "run_in": "LAK", "by_quantity": ["Debye temperature, longitudinal speed of sound, transverse speed of sound: LAK, from the elastic constants"], "in_general": "The elastic constants, from strained cells in the ground state's own method, give the speeds and the Debye temperature. Cahill's model gives the conductivity of a glass, and Slack's formula a rough one for the crystal, with no scattering calculated and the anharmonicity guessed from Poisson's ratio. In our test on 51 measured crystals, with r²SCAN's elastic constants, Slack's was typically off by a factor of 2.6, either way. The ground state's own program gives the stresses. Our own scripts fit the elastic constants to them, and apply the published formulas."}, "structure": {"origin_choice": 2, "cell": {"a": 14.518}, "sites": [["La", "8a", 0.125, 0.125, 0.125], ["V", "16d", 0.5, 0.5, 0.5], ["Al", "16c", 0, 0, 0], ["Al", "48f", 0.4876, 0.125, 0.125], ["Al", "96g", 0.0584, 0.0584, 0.327]], "relaxed_in": "LAK", "starting_structure": "a measured one from the Crystallography Open Database"}, "values": {"longitudinal_sound_speed_of_a_polycrystal_in_km/s": 7.51, "shear_sound_speed_of_a_polycrystal_in_km/s": 4.49, "Debye_mean_of_the_sound_speeds_in_km/s": 4.96, "highest_sound_speed_in_any_direction_in_km/s": 7.63, "lowest_sound_speed_in_any_direction_in_km/s": 4.27, "acoustic_impedance_of_a_polycrystal_in_MRayl": 25.4, "Debye_temperature_from_the_elastic_constants_in_K": 579, "least_lattice_thermal_conductivity_at_300_K_by_Cahill's_model_in_W/(m_K)": 1.14, "lattice_thermal_conductivity_at_300_K_by_Slack's_formula_in_W/(m_K)": null}, "notes_on_the_results": {"notes": ["Sound, from the elastic constants by VASP's LAK: in a polycrystal 7.51 km/s lengthwise and 4.49 in shear, from a bulk modulus of 100 GPa, a shear modulus of 68.2 GPa and a density of 3.39 g/cm³. Its acoustic impedance is 25.4 MRayl.", "The three waves' speeds in km/s are 7.34, 4.64 and 4.64 along a. Over all directions they range from 4.27 to 7.63.", "Debye temperature: 579 K, from a mean speed of 4.96 km/s, which is over the single crystal's directions and weights the slowest waves most.", "Cahill's model gives 1.14 W/(m K) at 300 K for the conductivity that its lattice would have as a glass, which is roughly the least that it could have.", "In LAK it is a metal, whose electrons carry and scatter heat, so Slack's estimate is left out."]}, "run_times": {"this_calculation": ["The learned potential PET-OMat, finite-difference Hessian to precondition DFT's relaxation, 2 runs (46 atoms): 14 to 15 s each on 4 vCPUs (AMD EPYC).", "VASP, LAK relaxation in a fixed cell for the elastic constants, 2 runs (46 atoms, 6×6×6 k-mesh): 43 min (3 steps) and 1.7 h (6 steps) on 32 vCPUs (AMD EPYC).", "Together these used 77 vCPU-hours."]}}